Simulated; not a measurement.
{"formula": "BaZn2GaSn", "space_group": "I4mm", "property": "plasma frequency and Fermi velocity", "method": {"name": "r²SCAN", "program": "The DFT code and BoltzTraP2 26.3.1", "known_error": "In our tests on 28 metals, its plasma frequencies missed the measured ones by 13% in the median and were mostly too high, most of all in the magnets Fe and FeSn, at 1.7 and 2.6 times the measured."}, "notes": ["BoltzTraP2 interpolated the bands from 153 irreducible k-points. The sums over the Fermi surface are at 300 K, without spin–orbit coupling. The plasma frequency is Drude's, unscreened. All electrons are taken to have one mean free path λ, which isn't calculated. Correlations that make electrons heavier are left out."], "values": {"plasma_frequency_eV": 4.54, "rms_fermi_velocity_1e5_m_per_s": 7.5, "resistivity_times_mean_free_path_1e-16_ohm_m2": 19.1, "lowest_plasma_frequency_eV": 3.95, "highest_plasma_frequency_eV": 4.8, "resistivity_times_mean_free_path_along_best_axis_1e-16_ohm_m2": 18.1, "resistivity_times_mean_free_path_along_worst_axis_1e-16_ohm_m2": 21.2}, "structure": {"cell": {"a": 4.603, "c": 11.23}, "sites": [["Ba", "2a", 0, 0, 0], ["Zn", "4b", 0, 0.5, 0.2341], ["Ga", "2a", 0, 0, 0.6216], ["Sn", "2a", 0, 0, 0.3714]], "relaxed_in": "r²SCAN", "starting_structure": "a calculated one from the Open Quantum Materials Database"}, "ground_state": {"method": "r²SCAN", "program": "dft", "energy_above_hull_meV_per_atom": 26, "magnetic_order": "none"}, "notes_on_the_results": {"notes": ["The plasma frequency is 4.80 eV in the ab plane and 3.95 along c, with a root mean square of 4.54. On their own k-mesh, these sums have 0.33 states per eV and atom at the Fermi level.", "The resistivity times λ is 18.1 × 10⁻¹⁶ Ω m² in the ab plane and 21.2 along c, with a harmonic mean of 19.1."]}, "run_times": {"this_property": ["r²SCAN single point with band energies, 3 runs (5 atoms, 400 k-points): from 17 s (bands at 66 k-points) to 45 s (bands at 320 k-points) on 4 vCPUs (AMD EPYC), summing to 84 s.", "BoltzTraP2, band interpolation and Boltzmann transport, 2 runs (5 atoms, 3 bands): 7 s (66 irreducible k-points) and 9 s (153 irreducible k-points) on 4 vCPUs (AMD EPYC).", "Together these used 6.7 vCPU-minutes."]}}